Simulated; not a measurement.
{"formula": "Ti6CuAl", "space_group": "P-6m2", "property": "electric field gradients and quadrupole couplings", "method": {"name": "r²SCAN", "program": "dft", "known_error": "In our tests on 74 crystals, none a known magnet or with a U, 83 quadrupole couplings lay typically 10% from the measured ones, but small ones can be far off, and in four salts with nearly degenerate d orbitals Fe's Mössbauer splittings were mostly 1.6 to 3 times too large."}, "notes": ["The gradients are for atoms at rest. Vzz is the tensor's principal value of largest size. A coupling is the size of eQVzz/h, for the isotope's tabulated quadrupole moment Q (Stone, IAEA, INDC(NDS)-0833, 2021). A site's number counts its element's sites in the structure's order.", "The remaining notes are on the crystal's structure and ground state.", "r²SCAN can give a metal moments that are too large, or that the real one lacks, and can choose the wrong order."], "caution": "Some of these results are doubtful; see the notes after them.", "structure": {"cell": {"a": 5.684, "c": 4.628}, "sites": [["Ti", "3j", 0.4948, 0.5052, 0], ["Ti", "3k", 0.8377, 0.1623, 0.5], ["Cu", "1a", 0, 0, 0], ["Al", "1d", "1/3", "2/3", 0.5]], "relaxed_in": "r²SCAN", "starting_structure": "a calculated one from the Alexandria database"}, "values": {"sites": {"Ti1": {"Vzz_1e21_V_per_m2": 1.02, "asymmetry": 0.49, "isotope": "49Ti", "quadrupole_coupling_size_MHz": 6.07, "highest_NQR_line_MHz": 1.27}, "Ti2": {"Vzz_1e21_V_per_m2": -1.01, "asymmetry": 0.7, "isotope": "49Ti", "quadrupole_coupling_size_MHz": 6.01, "highest_NQR_line_MHz": 1.22}, "Cu": {"Vzz_1e21_V_per_m2": 0.84, "asymmetry": 0.08, "Vzz_axis": "along c", "isotope": "63Cu", "quadrupole_coupling_size_MHz": 4.45, "highest_NQR_line_MHz": 2.23}, "Al": {"Vzz_1e21_V_per_m2": -0.29, "asymmetry": 0.65, "isotope": "27Al", "quadrupole_coupling_size_MHz": 1.01, "highest_NQR_line_MHz": 0.283}}}, "ground_state": {"method": "r²SCAN", "program": "dft", "energy_above_hull_meV_per_atom": 66, "magnetic_order": "antiferromagnetic"}, "notes_on_the_results": {"notes": ["By Löwdin's projections, Cu's d orbitals hold 9.65 electrons, and dxy + dx²−y² − (dxz + dyz)/2 − dz² is 0.00, with z along the axis of Vzz. These counts move charge from anions to cations, so they compare only between sites with like neighbours, and to about 0.03 electron. A positive imbalance makes Vzz more positive, but uneven p orbitals, which aren't counted, often outweigh it.", "At Ti1, Ti2 and Al, a coarser mesh of k-points may change the gradient by up to a quarter, or by 0.04 × 10²¹ V/m² where it is small.", "The gradients are those of the magnetic state, whose order, uneven filling of the orbitals or slight distortion can give a site a gradient or an asymmetry that the structure's symmetry forbids. Where it makes a site's atoms differ, the largest is given. Vzz runs from +0.77 to +1.02 at Ti1 and from −1.01 to −0.54 at Ti2. An NQR line leaves out the hyperfine field of that order, which would split it.", "The remaining notes are on the crystal's structure and ground state.", "In its magnetic order, a distortion shifts atoms by up to 0.01 Å, which is averaged out in the structure that is given."]}, "run_times": {"this_property": ["r²SCAN single point with electric field gradients, 2 runs (16 atoms, spin-polarised): 3.1 min (336 k-points) and 5.8 min (770 k-points) on 16 vCPUs (AMD EPYC).", "r²SCAN single point (16 atoms, 550 k-points, spin-polarised): 4.1 min on 16 vCPUs (AMD EPYC).", "Together these used 3.5 vCPU-hours."]}}